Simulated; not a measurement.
{"formula": "La4FeSb2Se10", "space_group": "Pbcm", "property": "a calculation that gave no result", "of": "relaxed structure and ground state", "method": {"name": "PBEsol", "program": "VASP 6.6.1", "in_general": "The crystal is relaxed with density functional theory in VASP, a plane-wave PAW code, using PBEsol, a GGA functional, with spin. DFT starts from a learned potential's guess (PET-MAD or PET-OMat) where that lies near the starting structure, and from the starting structure too where the guess goes far. A few collinear magnetic orders are tried wherever a moment survives, and the relaxation keeps the starting symmetry unless such an order lowers it. All this is at 0 K, for perfectly ordered crystals, without zero-point energy, spin–orbit coupling, a Hubbard U or long-range dispersion forces. VASP gives the energies, forces and stresses, and our own optimiser moves the atoms and the cell, with the stress corrected for the finite cutoff."}, "notes": ["Its times may leave out other runs that it had begun."], "structure": {"relaxed_in": null, "starting_structure": "a measured one from the Crystallography Open Database", "before_relaxation": {"space_group": "Pbcm", "cell": {"a": 15.596, "b": 7.869, "c": 13.96}, "sites": [["La", "4c", 0.1208, 0.25, 0], ["La", "4c", 0.6236, 0.25, 0], ["La", "4d", 0.188, 0.6262, 0.25], ["La", "4d", 0.4354, 0.371, 0.25], ["Fe", "4c", 0.3764, 0.25, 0], ["Sb", "4d", 0.034, 0.9507, 0.25], ["Sb", "4d", 0.2842, 0.0493, 0.25], ["Se", "4d", 0.1292, 0.2439, 0.25], ["Se", "4d", 0.3706, 0.7579, 0.25], ["Se", "8e", 0.0444, 0.5813, 0.1029], ["Se", "8e", 0.207, 0.5836, 0.6026], ["Se", "8e", 0.2885, 0.0756, 0.6027], ["Se", "8e", 0.4652, 0.0824, 0.1061]]}}, "notes_on_the_results": {"notes": ["It was stopped before it finished."]}, "run_times": {"this_calculation": ["The learned potential PET-OMat, first guess at the structure, which DFT may not use (68 atoms): 9 s on 4 vCPUs (AMD EPYC).", "VASP, PBEsol single point, 5 runs (68 atoms): from 53 min to 4.4 h (both of those: 8 k-points, spin-polarised, light settings) on 32 vCPUs, summing to 16 h.", "The learned potential PET-OMat, finite-difference Hessian to precondition DFT's relaxation (68 atoms): 21 s on 4 vCPUs (AMD EPYC).", "VASP, PBEsol relaxation (68 atoms, 12 k-points, spin-polarised, 4 steps): 7.8 h on 32 vCPUs (AMD EPYC).", "VASP, PBEsol single point, unfinished, 2 runs (68 atoms, spin-polarised): 10 h (16 k-points) and 10 h (8 k-points, light settings) on 32 vCPUs.", "VASP, PBEsol single point with band energies, unfinished (68 atoms, 16 k-points, spin-polarised): 10 h on 32 vCPUs (Intel Xeon).", "Together these used 1724 vCPU-hours."]}}